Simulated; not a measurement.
{"formula": "Gd3Au4Al2", "space_group": "C2/m", "property": "Mössbauer parameters", "of": {"nucleus": "155Gd"}, "method": {"name": "r²SCAN", "program": "dft", "known_error": "In our tests its isomer shifts missed 17 measured ones by 0.02 mm/s on average, of a range of 0.7."}, "notes": ["The parameters are for atoms at rest. Velocities are for the γ ray of 86.5 keV. The coupling is eQVzz, for the ground level's tabulated quadrupole moment Q of +1270 mb (Stone, IAEA, INDC(NDS)-0833, 2021). A site's number counts its element's sites in the structure's order.", "The isomer shift is against a source in SmPd₃, from the density at the nucleus by a straight line that is fitted to the measured shifts of 17 sites. Thirteen of those sites are in closely related silicides, and none is in an oxide. In our tests on three metals, Vzz was 0.4 to 1.6 times the measured one.", "Spin–orbit coupling is left out, which can move the gradients at and beside Gd and Au. In our tests it moved some heavy elements' by next to nothing, and Bi's in Bi₂Se₃ by over half.", "The gradients are those of the magnetic state, whose order, uneven filling of the orbitals or slight distortion can give a site a gradient or an asymmetry that the structure's symmetry forbids.", "Where the asymmetry is near 1, the signs and Vzz's axis say little.", "The remaining notes are on the crystal's structure and ground state.", "r²SCAN can choose the wrong magnetic order in a metal."], "structure": {"cell": {"a": 10.909, "b": 4.529, "c": 8.682, "beta": 114.89}, "sites": [["Gd", "2a", 0, 0, 0], ["Gd", "4i", 0.3587, 0, 0.3099], ["Au", "4i", 0.0853, 0, 0.4061], ["Au", "4i", 0.2837, 0, 0.9266], ["Al", "4i", 0.3411, 0, 0.6679]], "relaxed_in": "r²SCAN", "starting_structure": "a guess, made by putting other elements into another crystal's structure, and relaxing or resizing it with learned potentials"}, "values": {"sites": {"Gd1": {"isomer_shift_mm_per_s": 0.42, "quadrupole_coupling_mm_per_s": -1.82, "Vzz_1e21_V_per_m2": -4.14, "asymmetry": 0.88, "Vzz_axis": "at 49° to its shortest bond (to Au)"}, "Gd2": {"isomer_shift_mm_per_s": 0.36, "quadrupole_coupling_mm_per_s": 2.09, "Vzz_1e21_V_per_m2": 4.75, "asymmetry": 0.74, "Vzz_axis": "at 85° to its shortest bond (to Au)"}}, "mean_isomer_shift_mm_per_s": 0.38}, "ground_state": {"method": "r²SCAN", "program": "dft", "energy_above_hull_meV_per_atom": 0, "magnetic_order": "antiferromagnetic"}, "notes_on_the_results": {"notes": ["No hyperfine field is given, since in our tests at Eu and Gd its contact part was 3 to 8 times the whole measured field."]}, "run_times": {"this_property": ["r²SCAN single point with electric field gradients, 2 runs (18 atoms, spin-polarised): 37 s (240 k-points) and 2.7 min (480 k-points) on 16 vCPUs."]}}